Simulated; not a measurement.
{"formula": "BaAg2InGa", "space_group": "Imm2", "property": "optical response and colour of a metal", "method": {"name": "r²SCAN", "program": "dft", "known_error": "In our tests on 21 metals, its reflectance near 633 nm missed the measured one by 4 percentage points in the median, but by 19 to 28 in copper, TiN and AuAl₂, and in an earlier test by 38 in VN."}, "notes": ["The spectrum is that of independent particles, without local fields or spin–orbit coupling. The free electrons' damping isn't calculated, but taken as 0.1 eV. The transitions between bands are smeared by 0.1 eV, and their lifetimes, which would smooth peaks and dips, are left out.", "A reflectance is a flat surface's at normal incidence, and the colour is that of its mirror reflection in daylight. They and ε are means over polarisations. The film is free-standing and has that mean ε, and the sunlight is AM1.5G. The sphere is far smaller than the wavelength, and a value for a range is a mean over photon energy.", "r²SCAN puts the filled d bands of Ag too high, so any transitions from them begin too low, in a true metal by some tenths of an eV.", "The lowest plasmon is taken as the first energy at which ε₁ rises through zero with an ε₂ under 2, or under 5 if that zero is sharp. The strongest peak of energy loss can lie far higher. Over 8 eV ε₁ often grazes zero, so the plasmon can be many eV wide, and another zero could have counted. Its energy hasn't been tested against measurement."], "values": {"unscreened_plasma_energy_of_free_electrons_eV": 4.33, "least_unscreened_plasma_energy_over_polarisations_eV": 4.07, "polarisation_of_plasmon_and_onset": "along b", "lowest_plasmon_eV": 9.95, "interband_onset_eV": null, "reflectance_percent": {"450 nm": 59, "550 nm": 64, "633 nm": 62, "650 nm": 64}, "permittivity_at_633_nm": {"ε1": -8.3, "ε2": 19}, "interband_ε2": {"0.5 eV": 22, "0.75 eV": 31, "1 eV": 31, "1.25 eV": 27, "1.5 eV": 27, "2 eV": 18, "3 eV": 7.2, "5 eV": 4.7}, "plasmonic_quality_−ε1/ε2_at_633_nm": 0.45, "colour_CIELAB": {"L*": 83, "a*": -2, "b*": 5, "C*": 5}, "sunlight_absorbed_by_an_opaque_piece_percent": 39, "daylight_through_a_10_nm_film_percent": 26, "width_of_hyperbolic_range_eV": 0.0, "absorption_of_a_small_sphere_in_water_um2_per_um3": {"400 to 700 nm": 22, "700 to 1350 nm": 4.7}, "mean_interband_ε2_from_800_to_2500_nm": 28}, "structure": {"cell": {"a": 4.701, "b": 4.747, "c": 11.271}, "sites": [["Ba", "2a", 0, 0, 0], ["Ag", "2a", 0, 0, 0.3853], ["Ag", "2b", 0, 0.5, 0.735], ["In", "2b", 0, 0.5, 0.2496], ["Ga", "2a", 0, 0, 0.6208]], "relaxed_in": "r²SCAN", "starting_structure": "a calculated one from the Alexandria database"}, "ground_state": {"method": "r²SCAN", "program": "dft", "energy_above_hull_meV_per_atom": 17, "magnetic_order": "none"}, "notes_on_the_results": {"notes": ["The free electrons' plasma energy is 4.33 eV (4.1 along a, 4.5 along b and 4.4 along c). The plasmon is given for light polarised along b, where the crystal conducts best. With the transitions between bands, the lowest plasmon lies at 9.95 eV, where that polarisation's ε₁ rises through zero and ε₂, with the free electrons' part, is 1.1.", "Up to 8 eV, the mean ε₂ of the transitions between bands has local peaks of 34 at 0.9 eV and 31 at 1.6 eV. For light polarised along b, the ε₂ of the transitions between bands is already over 1 at 0.3 eV, the lowest energy that is looked at, so no onset is given. A clear window, in which it stays under 1 just above the plasmon, is looked for only where the plasmon lies under 5 eV.", "At 633 nm, by axis, ε is −11 + 28i along a, −3.2 + 14i along b and −11 + 14i along c. Depending on the polarisation, it reflects 67% along a, 53% along b and 67% along c, a contrast of 14 points.", "The absorption of a small sphere of it in water has no strong, clear peak between 0.5 and 5 eV, but rises to 107 μm² per μm³ by 5 eV. The sphere's plasmon needs ε₁ near −3.5 and a small ε₂.", "From 0.75 eV to 1.69 eV, ε₁ is negative for one polarisation and positive for another, and that is the widest of several such stretches. But to count as hyperbolic it has to be larger in size than ε₂ in both, and no such range is 0.05 eV wide. Within that stretch it comes nearest at 1.08 eV, where ε is 11 + 24i along a, −4.7 + 33i along b and −14 + 33i along c."]}, "run_times": {"this_property": ["r²SCAN single point with independent-particle optics (5 atoms, 480 k-points, 240-point k-mesh for the optics, 79 bands, k·p interpolation between the k-points): 55 s on 4 vCPUs (AMD EPYC)."]}}